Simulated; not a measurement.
{"formula": "MnAlGe", "space_group": "P4/nmm", "property": "relaxed structure and formation energy", "method": {"name": "r²SCAN", "program": "dft", "known_error": "On magnetic metals in our tests, it missed measured formation enthalpies by 0.08 eV per atom and volumes by 2% on average."}, "notes": ["A learned potential took the relaxation's first steps, and DFT finished it. No distortion of lower symmetry was looked for, except any that an order of spins or orbitals brings, so the crystal may be unstable against one.", "The hull is built from a list of measured and predicted phases of these elements, in the same method. Most of those were relaxed by a learned potential and then loosely by DFT, which in a few left the potential's cell as it was.", "In our tests the cohesive energies of 22 transition metals missed by 0.4 eV per atom on average, and a compound carries its elements' errors in proportion.", "The states at the Fermi level are averaged over about 0.1 eV.", "The formation energy is relative to antiferromagnetic δ-Mn (lower in r²SCAN than its usual form), fcc Al and diamond Ge.", "r²SCAN can give a metal moments that are too large, or that the real one lacks, and can choose the wrong order."], "structure": {"origin_choice": 2, "cell": {"a": 3.859, "c": 5.981}, "sites": [["Mn", "2a", 0.75, 0.25, 0], ["Al", "2c", 0.25, 0.25, 0.2997], ["Ge", "2c", 0.25, 0.25, 0.7182]], "relaxed_in": "r²SCAN", "before_relaxation": {"source": "a measured one from the Crystallography Open Database", "space_group": "P4/nmm", "origin_choice": 2, "cell": {"a": 3.914, "c": 5.933}, "sites": [["Mn", "2a", 0.75, 0.25, 0], ["Al", "2c", 0.25, 0.25, 0.273], ["Ge", "2c", 0.25, 0.25, 0.72]]}}, "values": {"formation_energy_eV_per_atom": -0.196, "energy_above_hull_meV_per_atom": 20, "cohesive_energy_eV_per_atom": 3.76, "band_gap_eV": 0.0, "states_at_fermi_level_per_eV_per_atom": 0.31, "unenhanced_sommerfeld_coefficient_mJ_per_K2_per_mol_of_atoms": 0.72, "density_g_per_cm3": 5.76, "volume_Å3_per_atom": 14.84, "magnetic_order": "ferromagnetic", "kind_of_order_is_decided_in_this_method": true, "net_moment_μB_per_formula_unit": 2.39, "dimensions_of_bonding": 3, "is_polar": false, "nearest_neighbours_Å": {"Al–Ge": 2.5, "Mn–Ge": 2.56}, "neighbours": {"Mn": "4 Ge at 2.56 Å, 4 Al at 2.63 Å and 4 Mn at 2.73 Å [cuboctahedron]", "Al": "5 Ge (1 at 2.50 and 4 at 2.73 Å) and 4 Mn at 2.63 Å", "Ge": "5 Al (1 at 2.50 and 4 at 2.73 Å) and 4 Mn at 2.56 Å"}, "shortest_distances_of_other_pairs_Å": {"Al–Al": 3.63, "Ge–Ge": 3.78}, "lowest_mixture_of_other_formulas": [{"formula": "MnAl", "space_group": "P4/mmm", "share_of_atoms": 0.667, "formation_energy_eV_per_atom": -0.324, "structure_is_from": "the Materials Project"}, {"formula": "Ge", "share_of_atoms": 0.333}], "energy_above_that_mixture_meV_per_atom": 20}, "measured": ["Measured at an unlisted temperature: a = 3.914 Å and c = 5.933 Å (Zeitschrift für Kristallographie 171, 23, 1985; COD 9008318). The relaxed volume is 2.0% smaller. In the measured cell, the relaxed fractional coordinates put every atom within 0.16 Å of its measured place.", "The measured magnetic order is ferromagnetic, at 2 K, by magnetometry, on a single crystal (Guin et al., Advanced Materials, 2021).", "The measured net moment is 1.7 μB per formula unit, extrapolated to 0 K, by magnetisation measurements, on a single crystal (Shibata et al., Journal of the Physical Society of Japan, 1973).", "The measured Curie temperature is about 503 K, by magnetometry, on a single crystal (Guin et al., Advanced Materials, 2021).", "The measured direction of the moments is along c, at 2 K, by magnetometry, on a single crystal (Guin et al., Advanced Materials, 2021).", "The measured magnetocrystalline anisotropy constant is 0.97 MJ/m³, before correction for the dipole–dipole interaction energy, extrapolated to 0 K, by magnetisation measurements, on a single crystal (Shibata et al., Journal of the Physical Society of Japan, 1973).", "The measured resistivity is about 148 μΩ cm, in the basal plane, at 300 K, by four-probe measurement, on a single crystal (Guin et al., Advanced Materials, 2021).", "The measured anomalous Hall conductivity is about 700 S/cm, in size, with the magnetisation along c, at 2 K, from the Hall resistivity, on a single crystal (Guin et al., Advanced Materials, 2021).", "A real order can be non-collinear, or repeat over a longer distance than any of the few arrangements that are calculated.", "A measured moment includes the orbital part, which a calculation without spin–orbit coupling leaves out.", "Measured: band gap 0 eV (metallic, no gap).", "Measured: density 5.65 g/cm³ (tetragonal).", "Measured: net moment 0.567 μB/atom (extrapolated to 0 K, by magnetisation measurements, on a single crystal).", "Measured: saturation moment per atom 0.567 μB (Cu2Sb type, spontaneous moment).", "Measured: saturation moment per atom 0.567 μB (Cu2Sb type).", "Measured: volume 15.15 Å³/atom (diffraction)."], "notes_on_the_results": {"notes": ["Learned potentials relaxed some other structures of this formula and put them higher, and DFT didn't calculate them. The nearest is in space group I4mm, and is estimated to lie about 100 meV per atom higher.", "The relaxed crystal is itself among the listed phases, one from the Materials Project, and the Materials Project or the COD lists a sample in its space group."]}, "run_times": {"relaxation_and_ground_state": ["r²SCAN single point, 15 runs: from 4 s (6 atoms, 490 k-points, light settings) to 38 s (6 atoms, 972 k-points, spin-polarised) on 4 vCPUs (AMD EPYC), summing to 4.4 min.", "r²SCAN single point, 10 runs (spin-polarised): from 4 s (12 atoms, 245 k-points, light settings) to 52 s (24 atoms, 324 k-points) on 16 vCPUs, summing to 2.8 min.", "r²SCAN relaxation (6 atoms, 400 k-points, spin-polarised, 5 steps): 92 s on 4 vCPUs (AMD EPYC).", "r²SCAN relaxation, 4 runs (spin-polarised): from 19 s (12 atoms, 196 k-points, 5 steps) to 85 s (12 atoms, 224 k-points, 8 steps) on 16 vCPUs, summing to 2.8 min.", "r²SCAN single point with band energies (6 atoms, 1,296 k-points, bands at 233 k-points, spin-polarised): 21 s on 16 vCPUs (Intel Xeon).", "Together these used 2.0 vCPU-hours."]}}